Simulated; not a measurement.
{"formula": "NbFe2Pt3", "space_group": "P4/mmm", "property": "magnetic ground state among collinear orders", "method": {"name": "r²SCAN", "program": "dft", "known_error": "On metals of V to Ni other than oxides and halides in our tests, it told rightly whether a magnet has a net moment or is an antiferromagnet in 82 of 96, made strong magnets' net moments 14% too large on average, and gave moments to 13 of 22 that have no magnetic order. Its competing phases and elements may have used any of our builds. Put on one zero, their energies agreed within 0.13 meV per atom in nine of ten, but about one magnetic run in fifty ended in another state."}, "notes": ["The moments are spins alone, and a site's is that within a sphere whose radius is about 0.4 of its atom's shortest bond.", "A label such as Pt2 counts that element's sites, in the structure's order.", "The values with spin–orbit coupling rest on a further run, with no atom moved and the spins started along c. All the others leave it out.", "r²SCAN puts the magnetic metals Cr, Fe and Co too low in energy beside many of their compounds, so one that has been made can seem unstable, most of all where that element is among its competing phases.", "Plain r²SCAN's moments in the antiferromagnetic metals that we tested were about right where the measured ones are large, but 1 to 2 μB too high where those are about 2 μB or less. Plain r²SCAN also gives moments, small or large, to many metals that have no magnetic order."], "caution": "Some of these results are doubtful; see the notes after them.", "structure": {"cell": {"a": 2.774, "c": 11.44}, "sites": [["Nb", "1a", 0, 0, 0], ["Fe", "2g", 0, 0, 0.3406], ["Pt", "1d", 0.5, 0.5, 0.5], ["Pt", "2h", 0.5, 0.5, 0.1778]], "relaxed_in": "r²SCAN", "starting_structure": "a calculated one from the Alexandria database"}, "values": {"magnetic_order": "antiferromagnetic", "kind_of_order_is_decided_in_this_method": true, "net_moment_μB_per_formula_unit": 0.0, "site_moments_μB": {"Fe": [3.32, -3.32], "Pt2": [0.23, -0.23]}, "with_spin_orbit": {"sizes_of_spin_moments_μB": {"Fe": 3.31, "Pt": {"from": 0.0, "to": 0.22}}}, "without_it_on_the_same_k_points": {"sizes_of_spin_moments_μB": {"Fe": 3.32, "Pt": {"from": 0.0, "to": 0.22}}}, "list_of_orders": [{"order": "the ground state's order (spins opposed in none of the Fe–Fe pairs at 2.78 Å, all at 3.64 Å and all at 7.79 Å)", "energy_meV_per_magnetic_atom": -30}, {"order": "spins opposed in none of the Fe–Fe pairs at 2.78 Å, none at 3.64 Å and all at 7.79 Å", "energy_meV_per_magnetic_atom": -16.4}, {"order": "spins opposed in none of the Fe–Fe pairs at 2.78 Å, all at 3.64 Å and none at 7.79 Å", "energy_meV_per_magnetic_atom": -10.6}, {"order": "parallel spins", "energy_meV_per_magnetic_atom": 0}, {"order": "spins opposed in all of the Fe–Fe pairs at 2.78 Å, all at 3.64 Å and all at 7.79 Å", "energy_meV_per_magnetic_atom": 106}]}, "ground_state": {"method": "r²SCAN", "program": "dft", "energy_above_hull_meV_per_atom": 50}, "notes_on_the_results": {"notes": ["By their coarse meshes of k-points, the list's energies can be several meV off.", "Spins are parallel out to 2.77 Å, and opposed in all of the Fe–Fe pairs at 3.65 Å and in none at 3.92 Å. The spins form alternating (001) layers, 3.6 to 7.8 Å apart.", "This is the lowest state found from 15 collinear starts. The list's distances and energies, per Fe, are from rougher runs with fewer k-points, on the structure relaxed from parallel spins. With the two compared states relaxed and with the full k-points, this state lies 27 meV per Fe below parallel spins. The list leaves out further states, from +68 up."]}}